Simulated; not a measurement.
{"formula": "FeU2Se5", "space_group": "C2/c", "property": "band gap", "method": {"name": "HSE06, without phonons or spin–orbit coupling", "program": "dft", "known_error": "We have no test on such magnets, and in our tests on four magnetic dioxides of actinides HSE06 missed the measured gap by 0.3 eV on average."}, "notes": ["HSE06 can open a false gap in a magnetic chalcogenide, pnictide or intermetallic compound of V, Cr, Fe, Co or Ni that is really a metal, or make a real gap far too wide: in one of our tests three times the measured one.", "Spin–orbit coupling, which is left out, splits a partly filled f shell, and may change this gap markedly.", "Coordinates of k are in the reciprocal axes of the conventional cell.", "The remaining notes are on the crystal's structure and ground state.", "A partly filled 5f shell has several states in r²SCAN, and a calculation can end in one that is up to 0.1 eV per atom above the lowest, with another gap and another ranking of the magnetic orders.", "The ground state's moments on uranium are the spins alone, without the orbital moments that spin–orbit coupling brings. The real moments on uranium, and their order, may be quite different, or they may vanish.", "r²SCAN puts the filled 5f levels of uranium too high and the empty ones too low, so the real gap may be much wider than r²SCAN's.", "r²SCAN can choose the wrong magnetic order, or give one to a crystal that really has none."], "structure": {"cell": {"a": 15.507, "b": 6.704, "c": 7.316, "beta": 98.13}, "sites": [["Fe", "4c", 0.25, 0.25, 0], ["U", "8f", 0.1062, 0.2178, 0.5876], ["Se", "4e", 0, 0.0785, 0.25], ["Se", "8f", 0.0914, 0.3833, 0.9321], ["Se", "8f", 0.2191, 0.0784, 0.3136]], "relaxed_in": "r²SCAN", "starting_structure": "a calculated one from the Materials Project"}, "values": {"band_gap_eV": 1.17, "gap_type": "indirect", "valence_top_at": "Γ", "conduction_bottom_at": "zone-boundary point k = (0.5, 0.5, 0)", "least_direct_gap_eV": 1.23, "least_direct_gap_at": "Γ", "band_gap_with_spin_orbit_eV": null}, "ground_state": {"method": "r²SCAN", "program": "dft", "energy_above_hull_meV_per_atom": 12, "band_gap_eV": 0.39, "band_gap_with_spin_orbit_eV": 0.29, "magnetic_order": "antiferromagnetic"}, "notes_on_the_results": {"notes": ["HSE06 with spin–orbit coupling isn't set up here for magnets. The change that the coupling makes in r²SCAN would leave a gap of 1.07 eV, but what it does to this partly filled shell there needn't hold in HSE06."]}, "run_times": {"this_property": ["HSE06 single point with band energies, 2 runs (16 atoms, 3×3×3 k-mesh, spin-polarised): 30 min (bands at 8 k-points) and 34 min (bands at 13 k-points) on 16 vCPUs (AMD EPYC).", "PBEsol+U single point, 2 runs (16 atoms, 6 k-points, spin-polarised): 24 s to 6.2 min each on 4 vCPUs (AMD EPYC).", "PBEsol+U search for the lowest filling of the orbitals (16 atoms, 6 k-points, spin-polarised, light settings): 2.3 min on 4 vCPUs (AMD EPYC).", "Together these used 18 vCPU-hours."]}}